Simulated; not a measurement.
{"formula": "Cu3RhF9", "space_group": "Cc", "property": "relaxed structure and formation energy", "method": {"name": "r²SCAN", "program": "dft", "known_error": "On oxides and halides in our tests, it missed measured formation enthalpies by 0.07 eV per atom and volumes by 1% on average. Its competing phases and elements may have used any of our builds. Put on one zero, their energies agreed within 0.13 meV per atom in nine of ten, but about one magnetic run in fifty ended in another state."}, "notes": ["DFT took every step of the relaxation. No distortion of lower symmetry was looked for, except any that an order of spins or orbitals brings, so the crystal may be unstable against one.", "The hull is built from a list of measured and predicted phases of these elements, in the same method. Most of those were relaxed by a learned potential and then loosely by DFT, which in a few left the potential's cell as it was.", "In our tests the cohesive energies of 22 transition metals missed by 0.4 eV per atom on average, and a compound carries its elements' errors in proportion.", "A label such as Cu1 counts that element's sites, in the structure's order.", "The formation energy is relative to fcc Cu, fcc Rh and F₂ molecules.", "Our list of phases has no other structure of this formula, so none was compared.", "r²SCAN can choose the wrong magnetic order, or give one to a crystal that really has none."], "caution": "Some of these results are doubtful; see the notes after them.", "values": {"formation_energy_eV_per_atom": -1.708, "energy_above_hull_meV_per_atom": 118, "cohesive_energy_eV_per_atom": 3.63, "band_gap_eV": 0.6, "gap_is_direct": true, "least_direct_gap_eV": 0.6, "density_g_per_cm3": 4.73, "volume_Å3_per_atom": 12.56, "magnetic_order": "antiferromagnetic", "kind_of_order_is_decided_in_this_method": true, "net_moment_μB_per_formula_unit": 0.0, "dimensions_of_bonding": 3, "is_polar": true, "nearest_neighbours_Å": {"Cu–F": 1.81, "Rh–F": 1.93}, "neighbours": {"Cu1": "4 F at 1.81 to 2.01 Å [CuF₄ square, uneven bonds, angles 83 to 96°]", "Cu2": "6 F (5 at 1.87 to 2.09 and 1 at 2.71 Å) [1 more F at 3.14 Å]", "Cu3": "6 F at 1.84 to 2.41 Å [CuF₆ octahedron, uneven bonds, angles 73 to 102°]", "Rh": "6 F at 1.93 to 2.05 Å [RhF₆ octahedron, angles 78 to 101°]", "F1 and F8": "2 Cu at 1.81 to 1.87 Å (121 to 137° apart)", "F2": "1 Rh at 2.01 Å and 2 Cu at 2.01 and 2.08 Å", "F3 and F6": "1 Cu at 1.92 to 2.08 Å and 1 Rh at 1.93 to 2.00 Å (Cu–F–Rh 135 to 144°)", "F4 and F7": "2 Cu (1 at 1.93 to 1.97 and 1 at 2.30 to 2.41 Å) and 1 Rh at 1.97 to 2.05 Å", "F5": "2 Cu at 1.89 and 2.71 Å and 1 Rh at 1.98 Å", "F9": "2 Cu at 1.88 and 2.09 Å (158° apart)"}, "shortest_distances_of_other_pairs_Å": {"Cu–Rh": 3.13, "Cu–Cu": 3.21}, "lowest_mixture_of_other_formulas": [{"formula": "CuF2", "space_group": "P2_1/c", "share_of_atoms": 0.692, "formation_energy_eV_per_atom": -1.833, "structure_is_from": "the Materials Project"}, {"formula": "RhF3", "space_group": "R-3c", "share_of_atoms": 0.308, "formation_energy_eV_per_atom": -1.811, "structure_is_from": "the Materials Project"}], "energy_above_that_mixture_meV_per_atom": 118}, "structure": {"cell": {"a": 16.39, "b": 4.715, "c": 10.679, "beta": 127.7}, "sites": [["Cu", "4a", 0, 0.0124, 0], ["Cu", "4a", 0.1235, 0.3026, 0.3952], ["Cu", "4a", 0.3642, 0.2071, 0.1093], ["Rh", "4a", 0.2475, 0.3033, 0.2603], ["F", "4a", 0.0662, 0.0251, 0.9117], ["F", "4a", 0.124, 0.1125, 0.2197], ["F", "4a", 0.1478, 0.4306, 0.5863], ["F", "4a", 0.2298, 0.5244, 0.4076], ["F", "4a", 0.2626, 0.063, 0.1239], ["F", "4a", 0.3402, -0.0379, 0.9274], ["F", "4a", 0.3663, 0.5015, 0.2961], ["F", "4a", 0.44, 0.5243, 0.5956], ["F", "4a", 0.4776, -0.0096, 0.2677]], "relaxed_in": "r²SCAN", "before_relaxation": {"source": "a calculated one from the Alexandria database", "space_group": "Cc", "cell": {"a": 16.68, "b": 4.902, "c": 10.954, "beta": 126.98}, "sites": [["Cu", "4a", 0, 0.0191, 0], ["Cu", "4a", 0.1228, 0.3152, 0.3919], ["Cu", "4a", 0.373, 0.1956, 0.1058], ["Rh", "4a", 0.2497, 0.2545, 0.2515], ["F", "4a", 0.0662, 0.0016, 0.9127], ["F", "4a", 0.1283, 0.0636, 0.2078], ["F", "4a", 0.1585, 0.4799, 0.5886], ["F", "4a", 0.2299, 0.4703, 0.3887], ["F", "4a", 0.2692, 0.0387, 0.1149], ["F", "4a", 0.3408, 0.0107, 0.9146], ["F", "4a", 0.3706, 0.4473, 0.2937], ["F", "4a", 0.4343, 0.4972, 0.5882], ["F", "4a", 0.4964, 0.0018, 0.2522]]}}, "notes_on_the_results": {"notes": ["The crystal's relaxation moved far from the starting structure.", "Through its 4 F, Cu1 shares corners with 4 Cu (Cu–F–Cu 110 to 137°) and 2 Rh. Through their 6 F, Cu2 and Cu3 each share an edge with 1 Rh, and corners with 5 Cu (Cu–F–Cu 110 to 158°) and 2 Rh. Through its 6 F, Rh shares edges with 2 Cu, and corners with 6 Cu.", "Started from a learned potential's guess instead, DFT ends with 24 of the 26 atoms over 0.15 Å from the places that are given, by up to 0.57 Å for Cu, in a cell that is strained by up to 3%, and with other spins. That is 35 meV lower for all 26 atoms together, though on another k-mesh.", "The band gap is direct, at the zone-boundary point k = (0.5, 0.5, −0.5). The valence bands are as high at a point near k = (0.19, 0.34, −0.28), to within 0.01 eV. The conduction bands are as low at the zone-boundary point k = (0.5, 0.5, 0), to within 0.01 eV. Here k is in the reciprocal axes of the conventional cell.", "Without a U, the gap in r²SCAN of a compound with moments on an open d shell can be several times too narrow."]}, "run_times": {"relaxation_and_ground_state": ["The learned potential PET-MAD, first guess at the structure, which DFT may not use (26 atoms): 20 s on 4 vCPUs (AMD EPYC).", "r²SCAN single point, 74 runs (spin-polarised): from 11 s (26 atoms, 60 k-points, light settings) to 2.3 min (52 atoms, 72 k-points) on 16 vCPUs, summing to 54 min.", "r²SCAN single point, 2 runs (26 atoms, 60 k-points, light settings): 36 to 37 s each on 4 vCPUs (Intel Xeon).", "r²SCAN relaxation, 8 runs (spin-polarised): from 24 s (26 atoms, 36 k-points, 7 steps) to 6.5 min (26 atoms, 144 k-points, 8 steps) on 16 vCPUs, summing to 14 min.", "r²SCAN single point with band energies, 2 runs (26 atoms, 144 k-points, spin-polarised): 2.9 min (bands at 126 k-points) and 3.4 min (bands at 248 k-points) on 16 vCPUs (Intel Xeon).", "Together these used 20 vCPU-hours."]}}